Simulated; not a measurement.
{"reaction": "RuCpEt(CO)2 + HF → RuEtF(CO)2 + CpH", "what": "Exchange of Cp in dicarbonyl(cyclopentadienyl)(ethyl)ruthenium with HF, in the gas", "ligands": {"Cp": "cyclopentadienyl", "Et": "ethyl", "CO": "carbonyl"}, "about": "Each species is calculated as one uncharged molecule in vacuum, in its lowest form found, whatever its form in a real solid, liquid or vapour. Molecules are chosen to fill series, and some have never been made.", "series": ["Exchange of Cp in RuCpEt(CO)2 with a co-reactant, in the gas"], "method": {"program": "The DFT code, in Gaussian basis sets, with all electrons and scalar relativity (X2C).", "structures": "Shapes, conformers and spins were searched with the learned potential OrbMol-v2. The lowest few of each spin were then relaxed in PBE0-D3(BJ), which also gave the harmonic vibrations. That used x2c-TZVPPall on C and H, and the energies' basis on other atoms.", "energies": "Single points on those structures, each with a search for lower electronic states, in x2c-TZVPPall (quadruple zeta from K on) with added diffuse functions, and with no counterpoise correction. Open shells are unrestricted, and so is a singlet where that lowers it. Each species has the spin that is lowest in ωB97M-V, which is the main method. ωB97M(2) is a double hybrid. Its second-order term can fail badly for a partly filled d shell, above all in the first row.", "CCSD(T)": "On restricted Hartree–Fock orbitals, in x2c-TZVPPall, plus MP2's change on going to x2c-QZVPPall with added diffuse functions. Hf to Hg instead have cc-pwCVTZ-PP and cc-pwCVQZ-PP, with core potentials. The valence is correlated, with any shells just under it, and the rest is frozen. It isn't extrapolated to a complete basis.", "thermal_terms": "An ideal gas at 1 bar, of rigid rotors with PBE0-D3(BJ)'s unscaled harmonic vibrations. The entropy of modes under about 100 cm⁻¹ is damped by Grimme's formula. Only one conformer counts, so entropies and free energies of floppy molecules are rough. All the methods share these terms, and the spin–orbit shift.", "charges_and_bond_orders": "Intrinsic charges and spin populations come from the DFT code's own form of intrinsic atomic orbitals, and bond orders are Wiberg–Mayer indices in similar orbitals.", "spin_orbit_coupling": "Its shift is that of self-consistent two-component PBE0, in a triple-zeta basis with spin–orbit core potentials on heavy atoms. A light degenerate radical has its first-order lowering instead, and a free F, Cl or Br atom has its hydride's shift plus that lowering (an atom's from the DFT code's built-in PBE atom)."}, "check_against_measurements": "This reaction counts as unchecked, as the check had too few cases like it. On 30 measured exchange enthalpies (nearly all the mean, per ligand, of replacing all of a centre's halides, methyls or hydrides with HF or water), ωB97M-V is off by a mean of 5 kJ/mol (11%), and passes the marks that were set beforehand.", "check_of_the_search": "Of 139 random reactions that were searched again, with 2.5 times the effort and other random starts, 0 of 263 species and 2 of 32 saddles came out over 4 kJ/mol lower. The largest fall in a barrier was 41 kJ/mol (13%). The reaction enthalpies moved by a mean of 0.1 kJ/mol (0.04%). That leaves out 1 whose repeat hadn't ended.", "products_less_reactants": {"enthalpy_at_298_K_kJ_per_mol": {"ωB97M-V": 162.5, "PBE0-D3(BJ)": 149.5, "r²SCAN-D4": 125.1, "ωB97M(2)": 183.2, "CCSD(T)": 170.8}, "agreement": "The 5 values agree on its sign. They span 58 kJ/mol, or 36% of ωB97M-V's.", "its_parts_kJ_per_mol": {"ωB97M-V electronic energy": 163.7, "spin–orbit shift": -0.1, "PBE0-D3(BJ) zero-point energy": 1.1, "heating to 298 K": -2.3}, "PBE0-D3(BJ)_entropy_at_298_K_J_per_mol_K": 54, "ωB97M-V_Gibbs_energy_at_1_bar_kJ_per_mol": {"298 K": 146, "500 K": 135, "700 K": 125}, "D3(BJ)_dispersion's_part_of_PBE0's_value_kJ_per_mol": 13.9}, "barrier": {"path": "One step, in the reactant's spin, in which one molecule of the co-reactant binds to the centre, and passes a hydrogen to the leaving ligand's donor atom. No other mechanism was searched, and one may be faster. Any complex of the two reactants isn't calculated here. Where a Lewis acid meets a base such as NH3 or H2O, the barrier from their complex can be higher by 100 kJ/mol or more.", "search": "It's the lowest found in 24 tries with the learned potential OrbMol-v2, refined in PBE0-D3(BJ). Only the potential's own saddle, which lies close by, was followed downhill to both sides.", "check_against_measurements": "This kind of step is unchecked, as the check had no such case. A check on 9 measured activation energies (of β-hydride elimination from alkyls of B, Al and Ga, and of the decay of SiH4, Si2H6 and GeH4) missed its marks, as only 5 gave a saddle in PBE0. With ωB97M-V added for such saddles, 9 of the same cases give one, and ωB97M-V is off by a mean of 10 kJ/mol (6.3%), and most on Si2H6, whose saddle lies under its products. Its changes between like molecules are 83% off, and too few are clear for a verdict.", "notes": ["In enthalpy the saddle lies below the separate products, so parting those takes more than this barrier."], "from_the_separate_reactants_to_the_saddle_without_tunnelling": {"enthalpy_at_298_K_kJ_per_mol": {"ωB97M-V": 109.1, "PBE0-D3(BJ)": 91.9, "r²SCAN-D4": 66.5, "ωB97M(2)": 121.1, "CCSD(T)": 120.4}, "agreement": "The 5 values agree on its sign. They span 55 kJ/mol, or 50% of ωB97M-V's.", "its_parts_kJ_per_mol": {"ωB97M-V electronic energy": 117.2, "spin–orbit shift": -0.1, "PBE0-D3(BJ) zero-point energy": -3.4, "heating to 298 K": -4.6}, "PBE0-D3(BJ)_entropy_at_298_K_J_per_mol_K": -143, "ωB97M-V_Gibbs_energy_at_1_bar_kJ_per_mol": {"298 K": 152, "500 K": 182, "700 K": 213}, "D3(BJ)_dispersion's_part_of_PBE0's_value_kJ_per_mol": -11.9}, "saddle_in_PBE0-D3(BJ)": {"imaginary_wavenumber_cm⁻¹": 826, "breaking": [{"bond": "F–H", "length_Å": 1.212, "order": 0.33}, {"bond": "Ru–C", "length_Å": 3.174, "order": 0.02}], "forming": [{"bond": "C–H", "length_Å": 1.328, "order": 0.44}, {"bond": "Ru–F", "length_Å": 2.09, "order": 0.23}], "moving_hydrogen's_intrinsic_charge_e": 0.35, "centre's_intrinsic_charge_e": 0.68, "atoms_Å": "Ru 0.000 0.000 0.000; C 2.401 1.716 1.169; C 2.688 0.305 1.294; C 1.630 -0.318 1.920; C 0.650 0.692 2.257; C 1.141 1.917 1.832; H 3.162 2.482 1.085; H 3.568 -0.186 0.905; H 1.566 -1.365 2.174; H -0.237 0.541 2.854; H 0.643 2.869 1.945; C -2.351 1.780 0.491; C -1.670 1.067 -0.657; H -3.168 2.407 0.114; H -1.666 2.435 1.032; H -2.787 1.083 1.210; H -1.235 1.774 -1.367; H -2.384 0.442 -1.194; C -0.152 -0.993 -1.525; O -0.263 -1.626 -2.469; C -1.096 -1.190 0.846; O -1.801 -1.930 1.362; F 1.204 1.382 -1.004; H 1.906 1.682 -0.063"}}, "repeat_with_ωB97M-V's_structures": {"barrier": {"enthalpy_at_298_K_kJ_per_mol": {"ωB97M-V": 106.6, "PBE0-D3(BJ)": 95.9, "r²SCAN-D4": 66.2, "ωB97M(2)": 118.7}, "change_from_the_first_kJ_per_mol": {"ωB97M-V electronic energy": -0.9, "zero-point energy": -2.5}}}, "rates": {"method": "Transition-state theory for this one path, with no tunnelling or recrossing, for a free precursor molecule in 100 Pa of the co-reactant. It's capped where the step or its reverse would outrun the collisions of hard spheres 5 Å across. Where the two bind by over about 90 kJ/mol, most of the precursor can be held as their complex, and reacts more slowly than this. It's the forward rate alone, in the high-pressure limit, so a small molecule at a reactor's pressure can be far slower, and a surface far faster. The rates aren't checked against measurements, and an error of 10 kJ/mol changes one 8-fold at 300 °C. The methods share their entropies, whose error can be tenfold too, and isn't in the spread.", "200 °C": {"log10_of_the_rate_per_s": {"ωB97M-V": -9.6, "PBE0-D3(BJ)": -7.7, "r²SCAN-D4": -4.9, "ωB97M(2)": -11.0, "CCSD(T)": -10.9}, "spread_across_methods_in_powers_of_ten": 6.0, "in_ωB97M-V": {"set_by": "the saddle", "ΔH_kJ_per_mol": 108, "log10_of_the_prefactor_of_exp(−ΔH/RT)_per_s": 2.3}}, "300 °C": {"log10_of_the_rate_per_s": {"ωB97M-V": -7.5, "PBE0-D3(BJ)": -6.0, "r²SCAN-D4": -3.6, "ωB97M(2)": -8.6, "CCSD(T)": -8.6}, "spread_across_methods_in_powers_of_ten": 5.0, "in_ωB97M-V": {"set_by": "the saddle", "ΔH_kJ_per_mol": 108, "log10_of_the_prefactor_of_exp(−ΔH/RT)_per_s": 2.3}}, "400 °C": {"log10_of_the_rate_per_s": {"ωB97M-V": -6.0, "PBE0-D3(BJ)": -4.7, "r²SCAN-D4": -2.7, "ωB97M(2)": -7.0, "CCSD(T)": -6.9}, "spread_across_methods_in_powers_of_ten": 4.2, "in_ωB97M-V": {"set_by": "the saddle", "ΔH_kJ_per_mol": 108, "log10_of_the_prefactor_of_exp(−ΔH/RT)_per_s": 2.4}}}, "species": [{"species": "RuCpEt(CO)2", "name": "dicarbonyl(cyclopentadienyl)(ethyl)ruthenium", "formula": "C9H10O2Ru", "spin": "singlet", "spins_tried": ["singlet", "triplet", "quintet"], "starts_relaxed": {"by the learned potential": 46, "by DFT, until clearly higher": 8}, "in_PBE0-D3(BJ)": {"bonds_to_the_centre": [{"ligand": "Cp", "count": 1, "binds": "by 5 of its 5 possible donor atoms", "distances_Å": {"Ru–C": [2.265, 2.267, 2.27, 2.273, 2.274]}, "sum_of_those_bonds'_orders": 1.09, "ligand's_intrinsic_charge_e": -0.31}, {"ligand": "Et", "count": 1, "distances_Å": {"Ru–C": 2.145}, "bond_order": 0.7, "relaxed_force_constant_N_per_m": 186, "ligand's_intrinsic_charge_e": -0.2}, {"ligand": "CO", "count": 2, "distances_Å": {"Ru–C": 1.85}, "bond_order": 1.09, "relaxed_force_constant_N_per_m": 352, "ligand's_intrinsic_charge_e": -0.07}], "angles_degrees": {"C–Ru–C": [87, 90], "C–Ru–Cp": [120, 130]}, "centre's_charge_e": {"intrinsic": 0.64, "Bader": 0.78}, "dipole_moment_D": 3.17, "highest_filled_level_eV": -6.56, "orbital_gap_eV": 5.87, "zero_point_energy_kJ_per_mol": 440.9, "entropy_at_298_K_J_per_mol_K": 464, "strongest_harmonic_infrared_bands_[cm⁻¹,km/mol]": [[601, 57], [824, 68], [2063, 937], [2117, 788], [3019, 50]], "atoms_Å": "Ru 0.000 0.000 0.000; C 1.289 1.782 0.540; C 2.094 0.604 0.635; C 1.554 -0.217 1.645; C 0.407 0.445 2.186; C 0.264 1.679 1.510; H 1.455 2.615 -0.124; H 2.965 0.384 0.038; H 1.936 -1.176 1.956; H -0.217 0.083 2.987; H -0.519 2.401 1.679; C -1.895 2.151 -1.152; C -1.936 0.813 -0.439; H -2.905 2.552 -1.292; H -1.441 2.069 -2.142; H -1.324 2.900 -0.599; H -2.527 0.107 -1.023; H -2.433 0.908 0.530; C 0.215 -0.192 -1.828; O 0.358 -0.303 -2.958; C -0.833 -1.652 0.067; O -1.346 -2.674 0.124"}}, {"species": "HF", "name": "hydrogen fluoride", "formula": "HF", "smiles": "F", "spin": "singlet"}, {"species": "RuEtF(CO)2", "name": "dicarbonyl(ethyl)fluororuthenium", "formula": "C4H5FO2Ru", "spin": "singlet", "spins_tried": ["singlet", "triplet", "quintet"], "starts_relaxed": {"by the learned potential": 38, "by DFT, until clearly higher": 5}, "in_PBE0-D3(BJ)": {"bonds_to_the_centre": [{"ligand": "Et", "count": 1, "distances_Å": {"Ru–C": 2.054}, "bond_order": 0.89, "relaxed_force_constant_N_per_m": 216, "ligand's_intrinsic_charge_e": -0.04}, {"ligand": "F", "count": 1, "distances_Å": {"Ru–F": 1.909}, "bond_order": 0.41, "relaxed_force_constant_N_per_m": 330, "ligand's_intrinsic_charge_e": -0.65}, {"ligand": "CO", "count": 1, "distances_Å": {"Ru–C": 1.797}, "bond_order": 1.31, "relaxed_force_constant_N_per_m": 436, "ligand's_intrinsic_charge_e": 0.01}, {"ligand": "CO", "count": 1, "distances_Å": {"Ru–C": 1.835}, "bond_order": 1.17, "relaxed_force_constant_N_per_m": 323, "ligand's_intrinsic_charge_e": -0.06}], "angles_degrees": {"C–Ru–C": [83, 91, 92], "C–Ru–F": [94, 121, 156]}, "centre's_charge_e": {"intrinsic": 0.74, "Bader": 0.99}, "dipole_moment_D": 1.74, "highest_filled_level_eV": -7.64, "orbital_gap_eV": 5.27, "zero_point_energy_kJ_per_mol": 223.1, "entropy_at_298_K_J_per_mol_K": 418, "strongest_harmonic_infrared_bands_[cm⁻¹,km/mol]": [[537, 38], [617, 85], [1214, 99], [2061, 994], [2134, 605]], "atoms_Å": "Ru 0.000 0.000 0.000; C 1.028 -0.597 -2.605; C 0.532 -1.389 -1.417; H 0.320 0.183 -2.898; H 1.139 -1.259 -3.471; H 2.001 -0.138 -2.422; H -0.412 -1.894 -1.631; H 1.262 -2.115 -1.066; F -1.596 0.504 -0.919; C -0.035 -1.236 1.305; O -0.066 -2.048 2.111; C 1.751 0.161 0.524; O 2.853 0.282 0.811"}}, {"species": "CpH", "name": "cyclopentadiene", "formula": "C5H6", "smiles": "C1=CCC=C1", "spin": "singlet"}], "run_times": ["search over shapes, conformers and spins, with the learned potential OrbMol-v2, 4 runs (2 to 22 atoms): 10 to 168 s each on 4 vCPUs (AMD EPYC, Intel Xeon).", "PBE0-D3(BJ) relaxations and vibrations, in the DFT code (22 atoms): 647 s on 16 vCPUs (AMD EPYC).", "single points in four functionals, with PBE0's charges and bond orders, in the DFT code, 4 runs (22 to 24 atoms): 121 to 259 s each on 16 vCPUs (AMD EPYC, Intel Xeon).", "PBE0-D3(BJ) relaxations and vibrations, in the DFT code, 2 runs (2 to 11 atoms): 4 to 23 s each on 4 vCPUs (AMD EPYC).", "single points in four functionals, with PBE0's charges and bond orders, in the DFT code, 3 runs (2 to 11 atoms): 6 to 40 s each on 4 vCPUs (AMD EPYC).", "PBE0-D3(BJ) relaxations and vibrations, in the DFT code (13 atoms): 397 s on 8 vCPUs (AMD EPYC).", "single points in four functionals, with PBE0's charges and bond orders, in the DFT code (13 atoms): 146 s on 8 vCPUs (AMD EPYC).", "PBE0 single points without and with spin–orbit coupling, in the DFT code, 2 runs (22 to 24 atoms): 18 to 24 s each on 8 vCPUs (AMD EPYC).", "CCSD(T) in a triple-zeta basis, and MP2 in a quadruple-zeta one, in the DFT code (22 atoms): 37 s on one H200.", "PBE0 single points without and with spin–orbit coupling, in the DFT code, 3 runs (2 to 13 atoms): 3 to 15 s each on 4 vCPUs (AMD EPYC).", "CCSD(T) in a triple-zeta basis, and MP2 in a quadruple-zeta one, in the DFT code (2 atoms): 3 s on 4 vCPUs (AMD EPYC).", "CCSD(T) in a triple-zeta basis, and MP2 in a quadruple-zeta one, in the DFT code (13 atoms): 244 s on 16 vCPUs (AMD EPYC).", "CCSD(T) in a triple-zeta basis, and MP2 in a quadruple-zeta one, in the DFT code (11 atoms): 24 s on 8 vCPUs (AMD EPYC).", "search for the saddle point, with the learned potential OrbMol-v2 (24 atoms): 671 s on 4 vCPUs (AMD EPYC).", "PBE0-D3(BJ) saddle search and vibrations, in the DFT code (24 atoms): 158 s on 16 vCPUs (AMD EPYC).", "CCSD(T) in a triple-zeta basis, and MP2 in a quadruple-zeta one, in the DFT code (24 atoms): 58 s on one H100.", "ωB97M-V saddle search, relaxations and vibrations, in the DFT code (22 atoms): 1,088 s on 16 vCPUs (Intel Xeon)."]}